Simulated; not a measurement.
{"material": "amorphous SiO₂/largely crystalline HfO₂ with an oxide layer of 50% Cs and 50% Nb", "family": "dipole layers between amorphous silica and largely crystalline hafnia", "design": {"dopant": "Cs", "codopant": "Nb", "share": 50}, "added_cations_1e14_per_cm2": {"Cs": 3.63, "Nb": 3.63}, "method": "Learned potentials made this structure. NEP89 quenched the two films, and PET-MAD relaxed them, and then, with every mass set to 25 u, melted the middle of the stack at 5000 K, held it at 3200 K for 4.5 ps, cooled it to 1400 K in 9 ps and then to 100 K, and relaxed it. r²SCAN at 500 eV (PAW, Γ point, dipole correction) then relaxed it for up to 12 steps, towards 0.12 eV/Å. Atoms tagged 0 stayed where the potentials put them, and those tagged 2 moved as one body. The undoped stacks' and crystalline oxides' values were calculated beforehand in the DFT code, with the same PAW files. A threshold shift is the vacuum step of a blank, which is the same stack with a layer of HfO₂, less this stack's.", "check_against_measurements": "This method missed its check: for six elements, differences between mean shifts were 0.32 V off, where 0.25 was allowed and predicting no change gives 0.44. That supports a large change's direction, and not its size. The other quantities are unchecked. No measured shift was compared for Cs. No measured shift was compared for Nb.", "limits": "There is no silicon channel, gate metal or fixed charge, and the layer was put at the interface by hand. The potentials have no explicit long-range electrostatics. PET-MAD's energies favour large dipoles more than r²SCAN's do, so it probably exaggerates differences between layers. The slab's free faces can set its gap. The melt's height is fixed by an assumed volume for each oxide, which the added thickness mostly repeats.", "note": "This is one small glass. Its step scatters from glass to glass by 0.6 to 1.2 V, depending on the layer, so only the mean of many is a prediction. A state's shares are as the DFT code divides it among the atoms, and another division would give other shares.", "zero_of_the_shifts": "The blank only adds HfO₂ to HfO₂, which should shift nothing, yet its vacuum step lies 0.26 ± 0.05 V from that of the stack with no layer, for an unknown cause. So the zero of these shifts is unsure by about that much, and those from the blank were mostly more negative than the measured ones.", "threshold_shift_of_all_cells_V": {"mean": -1.12, "standard_error": 0.103, "cells": 126, "mean_from_the_stack_with_no_layer": -0.86}, "r2SCAN": {"vacuum_step_hafnia_less_silica_eV": -1.258, "slab_gap_eV": 3.124, "highest_filled_state_shares": {"O": 0.9, "Si": 0.02, "Hf": 0.04, "Nb": 0.0, "Cs": 0.04}, "lowest_empty_state_shares": {"O": 0.31, "Si": 0.03, "Hf": 0.01, "Nb": 0.66, "Cs": 0.0}, "threshold_shift_V": 0.242, "largest_force_left_eV_per_angstrom": 0.109, "dopants": {"Cs": {"effective_coordination_number": 6.35, "oxygen_bond_angstrom": 3.095, "share_of_its_oxygens_on_Si": 0.3, "share_of_its_oxygens_on_Hf": 0.5}, "Nb": {"effective_coordination_number": 4.27, "oxygen_bond_angstrom": 1.903, "share_of_its_oxygens_on_Si": 0.56, "share_of_its_oxygens_on_Hf": 0.19}}, "Si_O_Si_bridges": 43, "oxygens_on_one_Si": 10, "O_O_bonds": 0}, "structure_from_the_learned_potentials": {"cell_angstrom": [10.5, 10.5, 30.0], "elements": "O Si O O O Si Si Si Si O O Si O O O O Si O O O O O O Si O Si O O O O O Si O O O O Si O O Si O O Si O Si Si O O O Si Si Si Si O Si Si O Si O O O Si Si O O O O O O O O O O Hf O O O Hf Hf Hf O O O Hf O O O O Hf Hf Hf Hf O Hf Hf O O O O O Hf Hf O O O Hf Hf Hf O O O O O O O Hf O O O O O O O Hf O O Hf Hf Hf O O Hf O O O O Hf O O O O O O Hf O O O Nb Nb O Cs O O Nb Cs Nb O O O Cs O O O Cs", "tags": "10011101111111000001100011010111011110101011100001010001110100000111000122221112212121111111212211222121222122221112111221121212211122112211221211111111111111111111", "positions_angstrom": [[5.165, 9.054, 12.097], [4.524, 10.298, 5.737], [1.972, 4.996, 6.283], [3.109, 0.131, 9.438], [2.256, 2.761, 9.789], [2.25, 1.214, 10.269], [3.104, 3.962, 6.853], [0.664, 8.636, 12.013], [6.076, 9.34, 10.788], [0.952, 8.289, 10.42], [0.37, 7.275, 12.868], [9.689, 0.5, 11.057], [3.029, 1.194, 11.702], [7.278, 2.949, 10.251], [4.598, 0.019, 7.375], [3.506, 0.895, 5.074], [0.924, 6.164, 6.748], [7.426, 4.479, 6.13], [9.435, 8.549, 8.447], [1.856, 9.526, 12.807], [6.252, 0.443, 10.552], [1.912, 10.171, 6.678], [0.801, 6.593, 8.317], [9.848, 1.529, 6.081], [9.879, 9.65, 11.977], [7.953, 6.829, 10.985], [3.828, 8.836, 5.513], [6.002, 2.143, 12.434], [4.62, 3.964, 6.186], [2.483, 3.472, 14.144], [3.63, 6.829, 12.93], [10.44, 7.562, 9.323], [3.237, 8.404, 8.031], [0.4, 3.074, 15.31], [7.369, 8.35, 10.838], [3.615, 4.906, 10.907], [2.369, 0.573, 13.024], [7.57, 10.186, 7.33], [4.713, 4.328, 13.258], [2.565, 8.672, 6.557], [8.909, 1.602, 11.956], [9.697, 3.078, 6.488], [0.961, 3.041, 13.777], [8.298, 6.5, 12.553], [5.151, 7.655, 12.963], [2.15, 1.126, 5.957], [9.974, 0.565, 7.394], [9.91, 5.659, 6.364], [6.497, 2.114, 6.717], [3.535, 3.767, 9.745], [7.138, 0.727, 6.146], [6.036, 2.038, 10.806], [8.919, 4.444, 6.836], [8.658, 4.427, 8.454], [4.135, 9.626, 8.66], [7.332, 4.306, 9.36], [5.278, 8.886, 9.466], [4.345, 5.521, 12.211], [6.092, 4.233, 8.332], [0.691, 0.859, 10.505], [2.488, 2.455, 6.852], [8.942, 10.105, 8.212], [6.124, 3.7, 6.789], [1.508, 7.546, 6.074], [8.492, 1.073, 5.302], [7.179, 5.627, 10.234], [8.824, 0.219, 9.709], [9.421, 6.748, 10.271], [3.309, 4.565, 8.318], [6.03, 0.002, 5.201], [0.724, 1.404, 5.224], [4.747, 2.694, 10.055], [3.593, 2.717, 23.108], [5.343, 3.834, 23.39], [0.096, 5.244, 22.908], [5.336, 5.205, 24.859], [1.754, 9.288, 21.2], [6.987, 0.126, 20.795], [6.958, 5.408, 20.8], [7.096, 1.251, 24.499], [7.093, 10.494, 22.917], [5.391, 9.316, 21.253], [1.842, 10.455, 24.871], [5.411, 2.74, 19.693], [7.09, 7.968, 23.1], [5.173, 6.449, 20.628], [10.4, 2.046, 19.825], [0.07, 9.702, 19.148], [1.646, 8.177, 19.307], [3.677, 0.031, 20.75], [10.352, 6.351, 17.374], [2.1, 2.663, 19.618], [3.581, 5.245, 22.908], [8.84, 3.311, 19.399], [8.846, 3.833, 23.393], [8.839, 5.207, 24.86], [1.978, 3.934, 21.195], [5.364, 3.985, 21.286], [8.848, 10.455, 24.869], [5.343, 10.456, 24.873], [5.34, 9.086, 23.4], [3.516, 5.245, 20.794], [3.59, 10.493, 22.916], [1.262, 7.814, 17.413], [0.095, 2.718, 23.11], [3.586, 6.496, 24.493], [1.843, 3.835, 23.396], [0.224, 0.255, 20.836], [0.094, 10.495, 22.912], [0.089, 7.969, 23.103], [5.347, 2.398, 24.919], [1.835, 7.648, 24.923], [8.637, 4.152, 21.153], [10.344, 7.036, 19.409], [3.786, 1.462, 19.222], [3.594, 1.248, 24.499], [7.384, 1.746, 19.562], [7.532, 7.104, 19.99], [2.479, 6.567, 19.93], [1.846, 2.397, 24.926], [5.341, 7.645, 24.921], [8.892, 7.778, 17.338], [6.201, 2.462, 14.861], [7.088, 6.498, 24.489], [5.338, 7.468, 17.614], [7.086, 5.244, 22.904], [5.464, 8.028, 19.355], [8.841, 9.086, 23.396], [0.095, 1.246, 24.5], [5.71, 6.422, 11.982], [1.662, 2.461, 17.633], [8.871, 8.375, 19.201], [7.097, 2.719, 23.106], [8.836, 7.648, 24.92], [4.008, 3.238, 16.012], [9.595, 4.584, 18.116], [1.839, 9.086, 23.396], [3.588, 7.968, 23.109], [3.602, 9.103, 19.286], [3.741, 3.956, 19.23], [1.84, 5.206, 24.87], [8.844, 2.398, 24.926], [8.851, 9.719, 21.145], [0.089, 6.5, 24.493], [5.351, 1.318, 21.117], [1.01, 1.478, 13.316], [6.858, 4.209, 19.147], [2.065, 3.586, 16.237], [9.761, 5.732, 13.467], [3.517, 0.923, 14.149], [3.222, 8.042, 15.6], [6.985, 9.498, 19.117], [9.827, 6.067, 15.237], [7.846, 2.32, 13.459], [6.681, 5.488, 16.092], [4.512, 2.698, 14.231], [2.014, 1.232, 21.004], [8.497, 1.208, 14.642], [8.451, 4.051, 13.715], [0.116, 10.483, 16.143], [5.767, 7.823, 14.378], [0.369, 4.235, 12.861], [1.668, 5.252, 16.756], [6.561, 9.901, 16.087]]}, "structure_after_r2SCAN": {"cell_angstrom": [10.5, 10.5, 30.0], "elements": "O Si O O O Si Si Si Si O O Si O O O O Si O O O O O O Si O Si O O O O O Si O O O O Si O O Si O O Si O Si Si O O O Si Si Si Si O Si Si O Si O O O Si Si O O O O O O O O O O Hf O O O Hf Hf Hf O O O Hf O O O O Hf Hf Hf Hf O Hf Hf O O O O O Hf Hf O O O Hf Hf Hf O O O O O O O Hf O O O O O O O Hf O O Hf Hf Hf O O Hf O O O O Hf O O O O O O Hf O O O Nb Nb O Cs O O Nb Cs Nb O O O Cs O O O Cs", "tags": "10011101111111000001100011010111011110101011100001010001110100000111000122221112212121111111212211222121222122221112111221121212211122112211221211111111111111111111", "positions_angstrom": [[5.13, 9.041, 12.067], [4.524, 10.298, 5.737], [1.972, 4.996, 6.283], [3.102, 0.114, 9.449], [2.256, 2.738, 9.784], [2.24, 1.196, 10.281], [3.104, 3.962, 6.853], [0.626, 8.636, 12.044], [6.065, 9.331, 10.78], [0.928, 8.275, 10.452], [0.313, 7.295, 12.92], [9.669, 0.51, 11.067], [3.001, 1.176, 11.722], [7.294, 2.93, 10.214], [4.598, 0.019, 7.375], [3.506, 0.895, 5.074], [0.924, 6.164, 6.748], [7.426, 4.479, 6.13], [9.435, 8.549, 8.447], [1.806, 9.547, 12.841], [6.255, 0.431, 10.564], [1.912, 10.171, 6.678], [0.801, 6.593, 8.317], [9.848, 1.529, 6.081], [9.844, 9.655, 11.982], [7.942, 6.825, 10.981], [3.828, 8.836, 5.513], [6.016, 2.195, 12.394], [4.62, 3.964, 6.186], [2.335, 3.549, 14.298], [3.505, 6.847, 12.804], [10.436, 7.559, 9.331], [3.237, 8.404, 8.031], [0.212, 3.032, 15.318], [7.354, 8.34, 10.833], [3.64, 4.855, 10.895], [2.316, 0.598, 13.051], [7.57, 10.186, 7.33], [4.541, 4.346, 13.336], [2.565, 8.672, 6.557], [8.889, 1.612, 11.975], [9.697, 3.078, 6.488], [0.862, 3.072, 13.819], [8.257, 6.521, 12.557], [5.012, 7.664, 12.949], [2.15, 1.126, 5.957], [9.974, 0.565, 7.394], [9.91, 5.659, 6.364], [6.497, 2.114, 6.717], [3.542, 3.733, 9.726], [7.138, 0.727, 6.146], [6.048, 2.032, 10.78], [8.919, 4.444, 6.836], [8.658, 4.427, 8.454], [4.135, 9.626, 8.66], [7.333, 4.304, 9.357], [5.29, 8.885, 9.444], [4.283, 5.507, 12.22], [6.092, 4.233, 8.332], [0.677, 0.853, 10.516], [2.488, 2.455, 6.852], [8.942, 10.105, 8.212], [6.124, 3.7, 6.789], [1.508, 7.546, 6.074], [8.492, 1.073, 5.302], [7.156, 5.609, 10.259], [8.816, 0.222, 9.709], [9.402, 6.734, 10.258], [3.309, 4.565, 8.318], [6.03, 0.002, 5.201], [0.724, 1.404, 5.224], [4.751, 2.649, 10.009], [3.202, 2.741, 23.18], [4.952, 3.857, 23.461], [-0.295, 5.268, 22.979], [4.945, 5.228, 24.93], [1.368, 9.297, 21.259], [6.608, 0.121, 20.86], [6.574, 5.414, 20.873], [6.704, 1.274, 24.571], [6.702, 10.518, 22.989], [5.015, 9.323, 21.324], [1.45, 10.478, 24.943], [5.032, 2.745, 19.764], [6.699, 7.992, 23.172], [4.797, 6.446, 20.675], [10.011, 2.049, 19.91], [-0.31, 9.697, 19.201], [1.303, 8.2, 19.359], [3.296, 0.044, 20.82], [10.046, 6.333, 17.47], [1.695, 2.661, 19.709], [3.19, 5.268, 22.98], [8.448, 3.315, 19.48], [8.455, 3.856, 23.464], [8.448, 5.231, 24.931], [1.589, 3.947, 21.268], [4.976, 3.989, 21.354], [8.457, 10.479, 24.941], [4.952, 10.479, 24.944], [4.949, 9.109, 23.471], [3.132, 5.248, 20.855], [3.199, 10.517, 22.987], [0.961, 7.803, 17.458], [-0.296, 2.741, 23.182], [3.195, 6.519, 24.565], [1.452, 3.859, 23.468], [-0.166, 0.246, 20.898], [-0.297, 10.519, 22.983], [-0.302, 7.993, 23.175], [4.956, 2.421, 24.991], [1.444, 7.672, 24.994], [8.256, 4.153, 21.23], [10.002, 7.041, 19.465], [3.4, 1.466, 19.315], [3.203, 1.272, 24.571], [7.008, 1.744, 19.648], [7.18, 7.103, 20.082], [2.105, 6.577, 19.993], [1.454, 2.421, 24.998], [4.95, 7.669, 24.993], [8.546, 7.715, 17.397], [6.068, 2.576, 14.884], [6.697, 6.522, 24.56], [5.019, 7.406, 17.694], [6.694, 5.267, 22.975], [5.101, 8.028, 19.418], [8.45, 9.109, 23.467], [-0.296, 1.27, 24.571], [5.668, 6.39, 12.072], [1.335, 2.339, 17.703], [8.504, 8.361, 19.245], [6.706, 2.742, 23.177], [8.445, 7.671, 24.992], [3.794, 3.222, 16.187], [9.24, 4.58, 18.204], [1.448, 9.109, 23.468], [3.197, 7.992, 23.181], [3.248, 9.114, 19.353], [3.346, 3.955, 19.302], [1.448, 5.229, 24.942], [8.453, 2.422, 24.998], [8.469, 9.714, 21.218], [-0.302, 6.523, 24.565], [4.973, 1.322, 21.184], [0.972, 1.524, 13.313], [6.482, 4.217, 19.223], [1.805, 3.511, 16.377], [9.684, 5.739, 13.504], [3.433, 0.976, 14.199], [2.976, 7.3, 15.66], [6.622, 9.493, 19.175], [9.702, 6.091, 15.277], [7.763, 2.337, 13.436], [6.557, 5.564, 16.112], [4.343, 2.768, 14.413], [1.622, 1.233, 21.079], [8.271, 1.183, 14.65], [8.405, 4.064, 13.719], [-0.095, 10.362, 16.07], [5.494, 7.849, 14.414], [0.32, 4.278, 12.883], [1.362, 5.137, 16.975], [6.159, 9.946, 16.1]]}, "run_times": ["melt and quench of 2 cells with the learned potential PET-MAD, 64 runs (164 atoms): 2,175 to 7,073 s each on 4 vCPUs (AMD EPYC, Intel Xeon).", "r²SCAN relaxation, 127 runs (164 atoms): 113 to 1,420 s each on 16 vCPUs (AMD EPYC, Intel Xeon).", "HSE06 single point, 4 runs (164 atoms): 481 to 994 s each on 16 vCPUs (AMD EPYC, Intel Xeon)."]}